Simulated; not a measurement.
{"formula": "Ca4P6O19", "space_group": "P-1", "property": "point defect", "of": {"defect": "Na on Ca's site", "site": ["Ca", "2i", 0.1878, 0.0094, 0.6348]}, "method": {"name": "HSE06 supercell at one k-point, with the atoms held where r²SCAN left them after a search in PBEsol, and corrected for its size", "program": "VASP 6.6.1, with our DFT code for the band gap and the permittivities, and pydefect 0.10.1 for the correction", "known_error": "Only two deep acceptors' levels were checked, which were 0.06 and 0.13 eV deeper than measured; it binds localised holes less deeply than our study in r²SCAN, by up to 2 eV in the widest gaps."}, "notes": ["Only the nearest neighbours are listed, so longer bonds may be left out.", "The remaining notes are on the crystal's structure and ground state.", "The gap in r²SCAN is typically 20 to 30% too narrow, by our tests."], "caution": "Some of these results are doubtful; see the notes after them.", "values": {"host_band_gap_eV": 7.43, "stable_charges": [0, -1], "further_charges_may_be_stable": true, "transition_levels": [{"charges": "0/-1", "above_valence_band_eV": 1.04, "below_conduction_band_eV": 6.39}]}, "structure": {"cell": {"a": 6.872, "b": 9.173, "c": 12.82, "alpha": 109.59, "beta": 99.91, "gamma": 91.63}, "sites": [["Ca", "2i", 0.0264, 0.1837, 0.1478], ["Ca", "2i", 0.0986, 0.6484, 0.3338], ["Ca", "2i", 0.1878, 0.0094, 0.6348], ["Ca", "2i", 0.3537, 0.8716, 0.1223], ["P", "2i", 0.125, 0.1875, 0.88], ["P", "2i", 0.2049, 0.6307, 0.6212], ["P", "2i", 0.2728, 0.0526, 0.3754], ["P", "2i", 0.2857, 0.4621, 0.0923], ["P", "2i", 0.3733, 0.3314, 0.5833], ["P", "2i", 0.465, 0.759, 0.8496], ["O", "2i", 0.0023, 0.1172, 0.9436], ["O", "2i", 0.0061, 0.7753, 0.2126], ["O", "2i", 0.0496, 0.5941, 0.6795], ["O", "2i", 0.1113, 0.0958, 0.2973], ["O", "2i", 0.1286, 0.4324, 0.1523], ["O", "2i", 0.1601, 0.7245, 0.5462], ["O", "2i", 0.1792, 0.9681, 0.4417], ["O", "2i", 0.2197, 0.2677, 0.6307], ["O", "2i", 0.2404, 0.35, 0.9652], ["O", "2i", 0.2891, 0.0892, 0.8369], ["O", "2i", 0.2887, 0.477, 0.5504], ["O", "2i", 0.3066, 0.8138, 0.9163], ["O", "2i", 0.3355, 0.6204, 0.0943], ["O", "2i", 0.3502, 0.1336, 0.1202], ["O", "2i", 0.3892, 0.2156, 0.4635], ["O", "2i", 0.3902, 0.7255, 0.7181], ["O", "2i", 0.4241, 0.6185, 0.3492], ["O", "2i", 0.4378, 0.9725, 0.3201], ["O", "2i", 0.4901, 0.4047, 0.1422]], "relaxed_in": "r²SCAN", "starting_structure": "a calculated one from the Materials Project"}, "ground_state": {"method": "r²SCAN", "program": "our DFT code", "energy_above_hull_meV_per_atom": 1, "magnetic_order": "none"}, "notes_on_the_results": {"notes": ["Charges from +1 to −1 were calculated, in a supercell of 116 atoms whose images lie 11.3 Å apart. There, at one mean-value k-point, away from Γ, VASP relaxed 13 defect structures with PBEsol, and then, with r²SCAN, the best at each charge that the defect held. A relaxation stops, often at its first step in the second functional, once it is predicted to gain under 4 meV more in the first or 8 meV in the second, and that gain is counted. One that runs out of steps may have up to 50 meV left. The size correction (after Kumagai and Oba) uses a static permittivity of 6.1 to 10.7 by axis. Of three sites it is on the one that is lowest at a charge of −1, by 0.07 and 0.34 eV in PBEsol. Its other charges were started only there, and on another site its levels may differ. Of the four sites that Ca has, only three were calculated.", "VASP then ran HSE06 on two of the defect's structures and on the perfect cell, with the atoms held. Those are the states that were stable in r²SCAN or might become so, and the hybrid hasn't tested any other charge. The valence-band top is the perfect cell's highest level, moved by r²SCAN's step from its k-point to the true top, and the gap of 7.4 eV is HSE06's by our DFT code.", "As the Fermi level rises through the gap, the defect's charge goes from 0 to −1. (0/−1) lies 1.04 eV above the valence-band top and 6.39 eV below the conduction-band bottom. No positive state was found to be stable in the gap (but no starting structure put a second hole into the first one's distortion).", "Counting from the valence-band top, the study from r²SCAN's energies, in the same gap, has (0/−1) at 1.98 eV. That study's energy at a charge of 0 isn't plain r²SCAN's, whose self-interaction tends to spread a carrier. The trapped hole's energy is taken from its orbital, as calculated in the same structure without that carrier.", "At a charge of −1, it has 6 O at 2.37 to 2.89 Å, where Ca had 8 O at 2.37 to 2.82 Å (of which 2 O are now 3.01 to 3.22 Å away). At a charge of 0, with one unpaired electron and 91% of the atoms' spin on two O, it has 5 O at 2.33 to 2.51 Å, where Ca had 8 O at 2.37 to 2.82 Å (of which 3 O are now 2.89 to 3.16 Å away), and lies 0.4 Å off the site.", "With self-interaction taken out, the study in r²SCAN traps a hole 1.98 eV from the valence-band top, at a charge of 0. Methods can differ by half an eV or more on such a carrier, even on one structure.", "HSE06 often makes so wide a gap too narrow, by a few tenths of an eV or, in the widest, by over 2 eV, so levels may lie further from one edge or both than is given, and one just inside the true gap may be missed."]}, "run_times": {"this_property": ["Our DFT code, r²SCAN single point (58 atoms, 18 k-points): 13 s on 16 vCPUs (AMD EPYC).", "Our DFT code, HSE06 single point with band energies (58 atoms, 12 k-points, bands at 1 k-point): 4.4 min on 32 vCPUs (AMD EPYC).", "Our DFT code, r²SCAN single point with band energies (58 atoms, 36 k-points, bands at 4 k-points): 26 s on 16 vCPUs (AMD EPYC).", "Our DFT code, r²SCAN DFPT Γ-point phonons, permittivity and Born charges with their ground state (58 atoms, 18 k-points, further k-points of its own for the field's response): 5.6 min on 16 vCPUs (AMD EPYC).", "pydefect, finite-size charge corrections, 23 runs: 2 to 3 s each on 4 vCPUs, summing to 56 s.", "Its runs, timed or not, include those on the perfect crystal, and the semilocal search for the defect's structures."]}}